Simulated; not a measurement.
{"formula": "TiMnPtGa", "space_group": "F-43m", "property": "altermagnetism and spin splitting", "method": {"name": "r²SCAN", "program": "dft", "known_error": "Its classing of a given order agreed with a second analysis for all 137 antiferromagnets in our tests, so it is as sure as the calculated order and structure."}, "notes": ["The values leave out spin–orbit coupling.", "The remaining notes are on the crystal's structure and ground state.", "r²SCAN can give a metal moments that are too large, or that the real one lacks, and can choose the wrong order."], "caution": "The crystal's structure or ground state is in some doubt; see the notes after the results.", "values": {"is_altermagnet": false, "largest_spin_moment_within_a_sphere_μB": 3.47}, "structure": {"cell": {"a": 6.173}, "sites": [["Ti", "4a", 0, 0, 0], ["Mn", "4c", 0.25, 0.25, 0.25], ["Pt", "4d", 0.75, 0.75, 0.75], ["Ga", "4b", 0.5, 0.5, 0.5]], "relaxed_in": "r²SCAN", "starting_structure": "a calculated one from the Open Quantum Materials Database"}, "ground_state": {"method": "r²SCAN", "program": "dft", "energy_above_hull_meV_per_atom": 120, "magnetic_order": "antiferromagnetic"}, "notes_on_the_results": {"notes": ["In the calculated order, spins are opposed in 2/3 of the Mn–Mn pairs at 4.37 Å and in none at 6.17 Å. The real crystal's pattern can be another.", "It isn't an altermagnet, since a translation takes one spin's atoms to the other's, which makes the two spins' bands the same at every k-point. None of the orders that were searched is one.", "The remaining notes are on the crystal's structure and ground state.", "In its magnetic order, a distortion strains the crystal by up to 2.7%, which is averaged out in the structure that is given."]}}